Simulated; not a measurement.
{"formula": "Ba6Rh2Pt", "space_group": "P-31m", "property": "plasma frequency and Fermi velocity", "method": {"name": "r²SCAN", "program": "The DFT code and BoltzTraP2 26.3.1", "known_error": "In our tests on 28 metals, its plasma frequencies missed the measured ones by 13% in the median and were mostly too high, most of all in the magnets Fe and FeSn, at 1.7 and 2.6 times the measured."}, "notes": ["BoltzTraP2 interpolated the bands from 522 irreducible k-points. The sums over the Fermi surface are at 300 K, without spin–orbit coupling. The plasma frequency is Drude's, unscreened. All electrons are taken to have one mean free path λ, which isn't calculated. Correlations that make electrons heavier are left out.", "These are the figures of the magnetic order that is given, and can change much with that order.", "The remaining notes are on the crystal's structure and ground state.", "r²SCAN can give a metal moments that are too large, or that the real one lacks, and can choose the wrong order."], "caution": "The crystal's structure or ground state is in some doubt; see the notes after the results.", "structure": {"cell": {"a": 7.649, "c": 7.313}, "sites": [["Ba", "6k", 0.3355, 0, 0.2359], ["Rh", "2c", "1/3", "2/3", 0], ["Pt", "1b", 0, 0, 0.5]], "relaxed_in": "r²SCAN", "starting_structure": "a calculated one from the Alexandria database"}, "values": {"plasma_frequency_eV": 2.11, "rms_fermi_velocity_1e5_m_per_s": 3.68, "resistivity_times_mean_free_path_1e-16_ohm_m2": 42.7, "lowest_plasma_frequency_eV": 1.93, "highest_plasma_frequency_eV": 2.44, "resistivity_times_mean_free_path_along_best_axis_1e-16_ohm_m2": 32.2, "resistivity_times_mean_free_path_along_worst_axis_1e-16_ohm_m2": 50.9, "spin_polarisation_of_current_percent": 0}, "ground_state": {"method": "r²SCAN", "program": "dft", "energy_above_hull_meV_per_atom": 41, "magnetic_order": "ferromagnetic", "kind_of_order_is_decided_in_this_method": false}, "notes_on_the_results": {"notes": ["The plasma frequency is 1.93 eV in the ab plane and 2.44 along c, with a root mean square of 2.11.", "The resistivity times λ is 50.9 × 10⁻¹⁶ Ω m² in the ab plane and 32.2 along c, with a harmonic mean of 42.7.", "The mean plasma frequency is 1.49 eV for the majority spin and 1.49 eV for the minority spin, which add in squares. In these sums the two spins have 0.23 and 0.29 states per eV and atom, with root-mean-square velocities of 3.93 and 3.47 × 10⁵ m/s. With one relaxation time, the current's spin polarisation is 0%.", "The remaining notes are on the crystal's structure and ground state.", "The magnetic order is undecided, since a rougher run with opposed spins, which are slight within the atomic spheres, ended near or below parallel spins and wasn't followed up."]}, "run_times": {"this_property": ["r²SCAN single point with band energies, 7 runs (9 atoms, 7×7×7 k-mesh, spin-polarised): from 21 s (bands at 37 k-points) to 65 s (bands at 320 k-points) on 16 vCPUs (AMD EPYC), summing to 5.2 min.", "BoltzTraP2, band interpolation and Boltzmann transport, 4 runs (9 atoms): from 3 s (9 bands, 37 irreducible k-points) to 4 s (10 bands, 522 irreducible k-points) on 4 vCPUs (Intel Xeon), summing to 13 s.", "Together these used 85 vCPU-minutes."]}}